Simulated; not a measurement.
{"formula": "AgNiCo4S8", "space_group": "F-43m", "property": "Bader charges", "method": {"name": "r²SCAN, with Bader's analysis of the density", "program": "our DFT code", "known_error": "In our tests on over 100 crystals, our DFT code's and VASP's mean charges of an element differed by 0.01 e in the median, and by about 0.3 e at most, in perchlorates, where our DFT code's match a calculation with all the electrons."}, "notes": ["Sites are numbered by element in the order of the structure's list, and are given only where an element's atoms differ by 0.05 e or more.", "A Bader charge is not an oxidation state: in a salt it's usually smaller, and in an alloy it also counts how the atoms share the space.", "Our own script averages the atoms' charges, and gives any maximum of the density on a bond between two like atoms of a non-metal or metalloid to those atoms.", "Electrons between the atoms, as in an electride, count as an atom's unless the density has a maximum there.", "The remaining notes are on the crystal's structure and ground state.", "Without a U, r²SCAN can turn an insulating sulfide or selenide with moments into a metal, as r²SCAN did GaV₄S₈ in our tests, though most such metals had no gap in HSE06 either.", "r²SCAN can give a metal moments that are too large, or that the real one lacks, and can choose the wrong order."], "values": {"mean_charges_e": {"Ag": 0.46, "Ni": 0.68, "Co": 0.79, "S": -0.54}, "charges_of_unlike_sites_e": {"S1": -0.6, "S2": -0.47}, "mean_basin_volumes_Å3": {"Ag": 18.9, "Ni": 13.1, "Co": 9.2, "S": 18.6}}, "structure": {"cell": {"a": 9.554}, "sites": [["Ag", "4a", 0, 0, 0], ["Ni", "4c", 0.25, 0.25, 0.25], ["Co", "16e", 0.6261, 0.6261, 0.6261], ["S", "16e", 0.3856, 0.3856, 0.3856], ["S", "16e", 0.8567, 0.8567, 0.8567]], "relaxed_in": "r²SCAN", "starting_structure": "a calculated one, made by putting other elements into a structure from the Materials Project or the Crystallography Open Database and relaxing it with the learned potential PET-OMat"}, "ground_state": {"method": "r²SCAN", "program": "our DFT code", "energy_above_hull_meV_per_atom": 29, "magnetic_order": "antiferromagnetic"}, "run_times": {"this_property": ["Our DFT code, r²SCAN single point with Bader charges (28 atoms, 256 k-points, spin-polarised): 3.0 min on 16 vCPUs (AMD EPYC)."]}}